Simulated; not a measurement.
{"film": "amorphous In–Ga–Zn oxide (In:Ga:Zn = 1:3:6)", "defect": "one H in an oxygen vacancy", "method": "Plane-wave PAW DFT in VASP 6.6.1, with the potentials In_d, Ga_d_GW, Zn, O and H, at 450 eV, in a periodic amorphous cell of about 72 metal atoms, made self-consistent at the one k-point (¼, ¼, ¼). Each run begins with a rough one in PBEsol, which in a charged cell gives a BRMIX warning, as it starts from neutral atoms. Every run is a single point at a structure that r²SCAN relaxed in our DFT code, in a cell that a learned potential had quenched. A defect's structure is a minimum from a search about one site. It needn't be the lowest there, nor its charge the stable one. The cell has one defect for about 100 O, and a uniform background cancels any charge. Its O are matched to the perfect film's by the least movement, which also names any vacant site, and a distance from the defect is from the nearest of that site and its H. r²SCAN and LAK are meta-GGAs, and HSE06 is a screened hybrid. A hyperfine coupling, as ESR or ENDOR sees it, is between the cell's one unpaired electron and a nucleus, with the atoms at rest, scalar relativity and no spin–orbit coupling. It has an isotropic (Fermi contact) part and a dipolar one, and its principal values include both. The core's polarisation is included for O, and left out for the metals. The nuclear g-factors are 5.586 for ¹H, −0.758 for ¹⁷O, 1.231 for ¹¹⁵In, 1.344 for ⁶⁹Ga and 0.350 for ⁶⁷Zn, from PySCF's table. An atom's spin is that within its own sphere, so the atoms' spins add up to less than one, and H's small sphere holds only about 37% of a neutral H atom's. The spread is the share of the atoms over which the spin lies, by the participation ratio of their spins' sizes. The pattern's standard deviation is that in field of all the ESR lines together, resolved splittings included, from the couplings of all the cell's In, Ga and H, taken as those isotopes, over all directions, at a g of 2 and in a much greater field. It isn't one line's width, and where one nucleus gives most of it, ESR may see separate lines. In, Ga and Zn count as bonded to O within 2.65, 2.35 and 2.5 Å, and to H within 2.45, 2.2 and 2.25, and H to O within 1.3.", "film's_making": "The film is modelled by 8 cubic, periodic and stoichiometric cells of 154 atoms, with no surface and no hydrogen of their own. A learned potential cooled each from a melt, at 10 K/ps from 1,900 to 700 K, at no pressure. r²SCAN relaxed the cells to zero pressure, though a cube keeps a shear stress of about 1 GPa, and aged them: it put a vacancy (neutral, and +2) or a proton at each O, or a hydride beside each metal atom, relaxed, undid that and relaxed again, and kept any form that was over 0.04 eV lower with no O–O or metal–metal bond. A wider search can still find lower ones. A sputtered or ALD film isn't made so, and its structure may differ.", "known_errors": "Such a form is almost never the stable one, and many sites have none. Of about 2,100, 99% lay over the mean of the two neighbouring charges in HSE06, and a neutral H atom by 1.7 to 3.2 eV. In eight small radicals in r²SCAN, each element's largest principal values were on average within 3% of those of PySCF with all electrons. In another, whose spin lies in a p orbital of O, r²SCAN's isotropic part there was 50% too large, and HSE06's 4%. At a Zn with spin in its d shell, the core's term that is left out can exceed the isotropic coupling. In six defects' cells in r²SCAN, four k-points moved the largest isotropic coupling by at most 3%, though in three the gap closed, so a larger cell, which wasn't tried, might not hold the electron so. LAK's and HSE06's values are at r²SCAN's structure, and would differ at their own. No second code has repeated a film.", "lab_check": "Against the largest principal values at ten nuclei, of interstitial Zn in ZnSe, H in CaF₂, muonium in MgO and the radicals ZnH, GaO and InO, HSE06's median miss was 5%, with eight within 30%, which passes our bars of 15% and three quarters. r²SCAN's was 5%, and LAK's 6%. But the only Ga and In among them, in GaO and InO, were 46 and 68% too small in HSE06, 30 and 44% in r²SCAN, and 10 and 12% in LAK. We found no measured coupling of a vacancy, or in a film.", "series": "Hyperfine couplings: single H atoms in oxygen vacancies in amorphous In–Ga–Zn oxide (In:Ga:Zn = 1:3:6)", "cell": {"name": "cell 2, site 127", "atoms_with_no_defect": "In7 Ga21 Zn42 O84", "side_Å": 12.38, "film's_density_g/cm³": 5.44}, "charge": "0", "hydrogen_is": "H on metal", "metals_about_the_vacant_site_in_the_perfect_film": "GaZn3", "atoms_within_4_Å_of_the_defect_or_described_below,_by_their_numbers_in_this_cell,_xyz_in_Å": "the vacant site: -0.06 -0.24 -0.08; H 153: 0.00 0.00 0.00; Ga 27: -0.42 -0.46 1.65; Zn 38: -1.37 0.89 -0.89; Zn 43: 1.71 1.06 0.01; O 119: -2.17 -0.83 1.38; Zn 32: -1.45 -2.05 -1.52; O 109: 0.01 1.03 2.53; O 133: 2.78 -0.33 0.79; O 75: -2.61 -0.47 -1.58; O 78: -0.68 1.04 -2.73; O 130: 0.31 -2.02 2.30; O 105: -2.04 2.36 0.15; O 84: 1.09 2.90 0.52; O 152: 0.06 -2.11 -2.63; O 85: 2.02 1.78 -1.71; Zn 40: -0.62 2.69 1.68; O 89: -1.21 -3.32 -0.11; Zn 66: 0.59 -3.35 0.77; Zn 50: 1.95 -2.08 -2.18; O 137: 2.02 -3.21 -0.52; Zn 58: 0.12 -0.46 -3.74; Zn 62: -2.66 -2.80 1.14; Ga 22: -3.48 0.15 2.20; Ga 23: -3.01 2.00 4.38; Ga 25: -1.89 4.72 3.46; Zn 52: -4.79 4.35 4.41; O 127: -4.59 1.03 0.98", "about_this_form": ["A wider search in r²SCAN has since found a lower form at this site and charge."], "electrons": "one more than O²⁻, OH⁻, H⁻ and H₂ need", "spin's_spread": {"r²SCAN": 0.037, "LAK": 0.037, "HSE06": 0.032}, "atom_with_the_most_spin_in_its_sphere": {"r²SCAN": "Ga 22", "LAK": "Ga 22", "HSE06": "Ga 22"}, "nuclei,_which_are_any_H_and_the_atoms_with_the_most_spin_or_contact_density": [{"nucleus": "¹H of atom 153", "neighbours_(and_how_many_O_each_metal_has)": "Ga at 1.77 Å (3 O), Zn at 1.86 Å (3 O), Zn at 2.02 Å (3 O); nearest O at 2.70 and 2.73 Å", "spin_in_s,_p_and_d": {"r²SCAN": "0.001 0.000 0.000", "LAK": "0.001 0.000 0.000", "HSE06": "0.001 0.000 0.000"}, "isotropic_coupling_MHz": {"r²SCAN": 4.7, "LAK": 3.8, "HSE06": 3.6}, "principal_values_MHz": {"r²SCAN": [3.9, 4.0, 6.2], "LAK": [3.0, 3.1, 5.3], "HSE06": [2.8, 2.9, 5.2]}}, {"nucleus": "⁶⁹Ga of atom 22", "neighbours": "O at 1.83, 1.87 and 1.88 Å; nearest metal Ga at 2.90 Å", "from_the_defect_Å": 4.12, "in_the_perfect_film": "O at 1.78, 1.81, 1.87 and 1.92 Å; nearest metal Zn at 2.84 Å", "moved_from_there_Å": 1.23, "spin_in_s,_p_and_d": {"r²SCAN": "0.127 0.122 0.007", "LAK": "0.132 0.123 0.006", "HSE06": "0.133 0.127 0.010"}, "isotropic_coupling_MHz": {"r²SCAN": 2478, "LAK": 2589, "HSE06": 2553}, "principal_values_MHz": {"r²SCAN": [2398, 2400, 2635], "LAK": [2504, 2506, 2757], "HSE06": [2470, 2471, 2718]}}, {"nucleus": "¹⁷O of atom 119", "neighbours_(and_how_many_O_each_metal_has)": "Ga at 1.81 Å (3 O), Ga at 1.83 Å (3 O), Zn at 2.04 Å (4 O)", "from_the_defect_Å": 2.63, "in_the_perfect_film": "Ga at 1.78 Å (4 O), Ga at 1.80 Å (4 O), Zn at 2.16 Å (5 O)", "moved_from_there_Å": 0.39, "spin_in_s,_p_and_d": {"r²SCAN": "0.004 0.056 0.000", "LAK": "0.004 0.060 0.000", "HSE06": "0.005 0.054 0.000"}, "isotropic_coupling_MHz": {"r²SCAN": -39.6, "LAK": -40.7, "HSE06": -39.1}, "principal_values_MHz": {"r²SCAN": [-27.8, -28.2, -62.9], "LAK": [-29.2, -29.3, -63.7], "HSE06": [-27.4, -28.1, -61.8]}}, {"nucleus": "¹⁷O of atom 127", "neighbours_(and_how_many_O_each_metal_has)": "Ga at 1.87 Å (3 O), Ga at 1.96 Å (5 O), Zn at 2.19 Å (4 O), In at 2.32 Å (6 O)", "from_the_defect_Å": 4.8, "in_the_perfect_film": "Ga at 1.81 Å (4 O), Ga at 1.99 Å (5 O), In at 2.30 Å (6 O), Zn at 2.32 Å (4 O)", "moved_from_there_Å": 0.13, "spin_in_s,_p_and_d": {"r²SCAN": "0.005 0.051 0.000", "LAK": "0.005 0.053 0.000", "HSE06": "0.005 0.049 0.000"}, "isotropic_coupling_MHz": {"r²SCAN": -42.8, "LAK": -43.9, "HSE06": -42.5}, "principal_values_MHz": {"r²SCAN": [-32.4, -32.5, -63.6], "LAK": [-33.7, -33.9, -64.2], "HSE06": [-32.0, -32.3, -63.1]}}, {"nucleus": "⁶⁹Ga of atom 23", "neighbours": "O at 1.81, 1.81, 1.87 and 1.99 Å; nearest metal Zn at 2.87 Å", "from_the_defect_Å": 5.68, "in_the_perfect_film": "O at 1.79, 1.79, 1.85 and 1.93 Å; nearest metal Zn at 2.84 Å", "moved_from_there_Å": 0.14, "spin_in_s,_p_and_d": {"r²SCAN": "0.005 0.019 0.017", "LAK": "0.003 0.017 0.018", "HSE06": "0.005 0.021 0.018"}, "isotropic_coupling_MHz": {"r²SCAN": 81, "LAK": 54, "HSE06": 87}, "principal_values_MHz": {"r²SCAN": [58, 62, 123], "LAK": [28, 33, 99], "HSE06": [62, 67, 131]}}, {"nucleus": "⁶⁹Ga of atom 25", "neighbours": "O at 1.79, 1.84, 1.88 and 1.90 Å; nearest metal Zn at 2.75 Å", "from_the_defect_Å": 6.15, "in_the_perfect_film": "O at 1.80, 1.84, 1.88 and 1.89 Å; nearest metal Zn at 2.76 Å", "moved_from_there_Å": 0.05, "spin_in_s,_p_and_d": {"r²SCAN": "0.003 0.003 0.001", "LAK": "0.003 0.003 0.001", "HSE06": "0.003 0.003 0.001"}, "isotropic_coupling_MHz": {"r²SCAN": 55.3, "LAK": 52.4, "HSE06": 48.6}, "principal_values_MHz": {"r²SCAN": [52.3, 52.9, 60.7], "LAK": [49.1, 49.8, 58.3], "HSE06": [45.8, 46.3, 53.8]}}, {"nucleus": "⁶⁷Zn of atom 52", "neighbours": "O at 1.94, 1.98, 2.09, 2.18 and 2.27 Å; nearest metal Ga at 2.94 Å", "from_the_defect_Å": 7.83, "in_the_perfect_film": "O at 1.95, 1.99, 2.12, 2.17 and 2.23 Å; nearest metal Ga at 2.92 Å", "moved_from_there_Å": 0.08, "spin_in_s,_p_and_d": {"r²SCAN": "0.002 0.001 0.001", "LAK": "0.002 0.001 0.001", "HSE06": "0.002 0.001 0.000"}, "isotropic_coupling_MHz": {"r²SCAN": 8.6, "LAK": 7.6, "HSE06": 7.1}, "principal_values_MHz": {"r²SCAN": [8.2, 8.3, 9.2], "LAK": [7.2, 7.3, 8.2], "HSE06": [6.7, 6.8, 7.6]}}], "ESR_pattern's_standard_deviation_mT": {"whole": {"r²SCAN": 99.2, "LAK": 103.6, "HSE06": 102.2}, "without_the_nucleus_that_adds_most": {"r²SCAN": 5.0, "LAK": 3.9, "HSE06": 4.7}}, "run_times": ["r²SCAN single point with spin, and hyperfine couplings, in VASP (154 atoms): 1,334 s on 16 vCPUs (Intel Xeon).", "LAK single point with spin, and hyperfine couplings, in VASP (154 atoms): 1,521 s on 16 vCPUs (Intel Xeon).", "HSE06 single point with spin, and hyperfine couplings, in VASP (154 atoms): 3,427 s on 32 vCPUs (AMD EPYC)."]}